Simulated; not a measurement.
{"formula": "SbF3", "space_group": "Ama2", "property": "relaxed structure and ground state", "method": {"name": "HSEsol", "program": "dft", "in_general": "The crystal is relaxed with density functional theory in a plane-wave PAW code, using HSEsol, a hybrid of PBEsol with a quarter of exact exchange at short range, with spin. DFT starts from a learned potential's guess (PET-MAD or PET-OMat) where that lies near the starting structure, and from the starting structure too where the guess goes far. A few collinear magnetic orders are tried wherever a moment survives, and the relaxation keeps the starting symmetry unless such an order lowers it. All this is at 0 K, for perfectly ordered crystals, without zero-point energy, spin–orbit coupling, a Hubbard U or long-range dispersion forces. Here r²SCAN relaxes each crystal first and searches its magnetic orders. HSEsol then relaxes it again on a coarser k-mesh, and its energy is corrected to the usual mesh by the change that r²SCAN shows between the two. In HSE06, where we tested it, that leaves an error of about 2 meV per atom in an insulator, and up to 20 in a metal. Where both functionals give a crystal no moments and a gap of over 0.15 eV, and r²SCAN shows that the coarser mesh displaces its structure, that is corrected in the same way.", "caveats": ["HSEsol keeps HSE06's screening length, which HSE06's authors chose partly by its agreement with 13 solids' measured band gaps, and this crystal may have been among them."]}, "values": {"volume_Å3_per_atom": 16.38, "density_g_per_cm3": 4.53, "formation_energy_eV_per_atom": -2.382, "band_gap_eV": 5.64, "least_direct_gap_eV": 6.16, "magnetic_order": "none"}, "structure": {"cell": {"a": 7.052, "b": 7.451, "c": 4.986}, "sites": [["Sb", "4b", 0.25, 0.2097, 0], ["F", "4b", 0.25, 0.4507, 0.1448], ["F", "8c", 0.0653, 0.2935, 0.737]], "relaxed_in": "HSEsol", "starting_structure": "a measured one from the Crystallography Open Database", "before_relaxation": {"space_group": "Ama2", "cell": {"a": 7.26, "b": 7.46, "c": 4.95}, "sites": [["Sb", "4b", 0.25, 0.2138, 0], ["F", "4b", 0.25, 0.4474, 0.153], ["F", "8c", 0.0685, 0.294, 0.7398]]}}, "measured": ["Measured at an unlisted temperature: a = 7.260 Å, b = 7.460 Å and c = 4.950 Å (Journal of the Chemical Society A: Inorganic, Physical, Theoretical, page 2751, 1970; COD 1527327). The relaxed volume is 2.3% smaller. In the measured cell, the relaxed fractional coordinates put every atom within 0.04 Å of its measured place."], "notes_on_the_results": {"notes": ["Relaxed SbF₃: space group Ama2, 8 atoms in the primitive cell, 16.38 Å³ per atom, 4.53 g/cm³", "Neighbours: Sb has 6 F (3 at 1.94 to 1.95 and 3 at 2.52 to 2.62 Å) [SbF₃ trigonal pyramid]. F1 has 2 Sb at 1.94 and 2.62 Å (159° apart). F2 has 2 Sb at 1.95 and 2.52 Å (154° apart).", "The strongest bonds, judged by their lengths, form separate SbF₃ groups, and the shortest contact between those is Sb–F at 2.52 Å.", "Formation energy: −2.382 eV per atom, from rhombohedral Sb (space group R-3m) and F₂ molecules.", "Magnetism: no moments.", "r²SCAN had relaxed the crystal to 16.41 Å³ per atom.", "Band gap (HSEsol): 5.64 eV, indirect, from the zone-boundary point k = (0, 1, 0) to Γ. The least direct gap is 6.16 eV, at Γ. On this structure r²SCAN's gap is 4.98 eV, and its least direct gap is 5.44 eV. Here k is in the reciprocal axes of the conventional cell."]}, "run_times": {"this_calculation": ["r²SCAN single point, 3 runs (8 atoms): from 4 s (32 k-points) to 12 s (96 k-points, spin-polarised) on 4 vCPUs (AMD EPYC), summing to 24 s.", "r²SCAN relaxation (8 atoms, 96 k-points, 9 steps): 18 s on 4 vCPUs (AMD EPYC).", "r²SCAN relaxation (8 atoms, 288 k-points, 2 steps): 8 s on 16 vCPUs (Intel Xeon).", "HSEsol relaxation (8 atoms, 32 k-points, 8 steps): 68 s on 16 vCPUs (AMD EPYC).", "r²SCAN single point with band energies, 2 runs (8 atoms, 96 k-points): 6 s (bands at 8 k-points) and 9 s (bands at 78 k-points) on 4 vCPUs (AMD EPYC).", "HSEsol single point with band energies (8 atoms, 63 k-points, bands at 2 k-points): 20 s on 16 vCPUs (AMD EPYC).", "Together these used 29 vCPU-minutes."]}}